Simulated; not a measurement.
{"formula": "Au2Sn", "space_group": "I4/mmm", "property": "Bader charges", "method": {"name": "r²SCAN, with Bader's analysis of the density", "program": "our DFT code", "known_error": "In our tests on over 100 crystals, our DFT code's and VASP's mean charges of an element differed by 0.01 e in the median, and by about 0.3 e at most, in perchlorates, where our DFT code's match a calculation with all the electrons."}, "notes": ["A Bader charge is not an oxidation state: in a salt it's usually smaller, and in an alloy it also counts how the atoms share the space.", "Our own script averages the atoms' charges, and gives any maximum of the density on a bond between two like atoms of a non-metal or metalloid to those atoms.", "Electrons between the atoms, as in an electride, count as an atom's unless the density has a maximum there.", "The values leave out spin–orbit coupling."], "values": {"mean_charges_e": {"Au": -0.41, "Sn": 0.83}, "mean_basin_volumes_Å3": {"Au": 21.1, "Sn": 18.1}}, "structure": {"cell": {"a": 3.805, "c": 8.333}, "sites": [["Au", "4e", 0, 0, 0.3325], ["Sn", "2a", 0, 0, 0]], "relaxed_in": "r²SCAN", "starting_structure": "a calculated one from the Alexandria database"}, "ground_state": {"method": "r²SCAN", "program": "our DFT code", "energy_above_hull_meV_per_atom": 46, "magnetic_order": "none"}, "notes_on_the_results": {"notes": ["The remaining notes are on the crystal's structure and ground state.", "Another structure of this formula, one from Alexandria in space group Pnma, lies 26 meV per atom below the crystal."]}, "run_times": {"this_property": ["Our DFT code, r²SCAN single point with Bader charges (3 atoms, 3,888 k-points): 15 s on 4 vCPUs (AMD EPYC)."]}}